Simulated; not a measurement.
{"material": "amorphous Si₀.₇La₀.₃O₁.₈₅ on 4H-SiC", "family": "amorphous insulators on GaN and silicon carbide", "design": {"channel": "4H-SiC", "host": "Si", "guest": "La", "share": 0.3, "nitrogen": 0}, "what": "one periodic stack of amorphous Si₀.₇La₀.₃O₁.₈₅ and 4H-SiC(0001), with two interfaces", "formula": "La10C120H24O75Si144", "method": "Quenched from the melt with the learned potential PET-MAD, and partly relaxed in r²SCAN with the channel's inner planes held. The barriers use this stack's line-up, HSE06 edges for the channel, and dielectric-dependent PBE0 edges for the vibrating glass. The channel is two mirrored halves, whose backs are capped with hydrogen and face each other across a gap.", "check_against_measurements": {"summary": "Barriers for holes were compared with 18 photoemission values from three groups, mostly of simple oxides on GaN. A change of insulator within one group's values was 0.63 eV off, against 1.03 eV for predicting no change, but among the metal oxides alone it was hardly better than predicting no change. Barriers for electrons failed the same check (1.6 eV off, no better than no change), and oxynitrides, the interface's own dipole and the other properties are unchecked.", "properties": {"barrier for holes": {"bar": "missed, with an error in a change of 0.63 eV, where 0.5 was allowed and predicting no change gives 1.03", "least_change_taken_as_resolved": "0.65 eV"}}, "failed": {"barrier for electrons": "an error in a change of 1.63 eV, against a bar of 0.50 and 1.60 for predicting no change"}}, "known_limit": "Against 12 measured cases on GaN and SiC, ten of this method's conduction edges were within about 0.8 eV, as often high as low. MgO's was about 3 eV too low, and that of an oxide of Al and Ti 1.5 eV too high. So a change in the barrier for electrons between insulators was no better than predicting none.", "caveats": ["By our own rule, a cell is partly crystallised if its cations' strongest Bragg peak is over half a perfect crystal's. Glassy ones have 0.15 to 0.4 of it, and some lie between.", "The hybrid's gaps of these glasses can miss those of real films by about 2 eV either way. Silica's is 9.9 eV against a measured 8.9 (Afanas'ev and Stesmans, 2000), and MgO's barriers on GaN are 2.3 eV for holes and 0.1 for electrons, against a measured 1.2 and 2.8 (Supardan and colleagues, 2019)."], "against_photoemission": "This very pair wasn't compared. In the check's SiO₂ on 4H-SiC, the insulator's conduction edge over the channel's valence edge is 0.13 eV above one group's measured value, and the barrier for holes is 0.88 eV above one group's measured value. This design may miss by another amount.", "quench_ps": 13.8, "partly_crystallised": false, "strongest_bragg_peak_of_the_cations": 0.187, "barriers_ev": {"electrons": 2.167, "holes": 2.593}, "r2scan_gap_at_one_k_point_ev": 2.76, "largest_force_left_ev_angstrom": 0.077, "structure_from_learned_potential": {"lattice_angstrom": [[9.228, 5.328, 0.0], [-9.228, 5.328, 0.0], [0.0, 0.0, 44.916]], "sites_fractional": [["Si", 0.9978, 0.4988, 0.6091], ["Si", 0.1616, 0.8295, 0.61], ["Si", 0.0007, 0.0026, 0.6102], ["Si", 0.1677, 0.3338, 0.6079], ["Si", 0.3338, 0.6705, 0.6095], ["Si", 0.3402, 0.1644, 0.6109], ["Si", 0.4947, 0.4967, 0.6112], ["Si", 0.669, 0.8332, 0.6114], ["Si", 0.5004, 0.9979, 0.6094], ["Si", 0.6697, 0.3364, 0.6093], ["Si", 0.8304, 0.6627, 0.6103], ["Si", 0.8364, 0.1667, 0.6099], ["C", 0.1648, 0.6658, 0.596], ["C", 0.3315, 0.9958, 0.5963], ["C", 0.1718, 0.1661, 0.5965], ["C", 0.3332, 0.502, 0.5962], ["C", 0.5026, 0.8339, 0.5961], ["C", 0.5008, 0.3334, 0.5966], ["C", 0.6638, 0.6631, 0.5973], ["C", 0.8344, 0.0004, 0.5959], ["C", 0.6683, 0.1672, 0.597], ["C", 0.8337, 0.5006, 0.5946], ["C", 0.9965, 0.8331, 0.5971], ["C", 0.0001, 0.3337, 0.5953], ["Si", 0.1663, 0.6666, 0.5539], ["Si", 0.3326, 0.9991, 0.5541], ["Si", 0.1678, 0.1661, 0.5541], ["Si", 0.3336, 0.5007, 0.554], ["Si", 0.5007, 0.8336, 0.5541], ["Si", 0.5001, 0.3336, 0.5542], ["Si", 0.6659, 0.6657, 0.5546], ["Si", 0.8333, 0.9999, 0.5541], ["Si", 0.6673, 0.1668, 0.5542], ["Si", 0.8332, 0.5002, 0.5534], ["Si", 0.999, 0.8334, 0.5543], ["Si", 0.9996, 0.3333, 0.5536], ["C", 0.1667, 0.5, 0.5402], ["C", 0.3333, 0.8333, 0.5402], ["C", 0.1667, 1.0, 0.5402], ["C", 0.3333, 0.3333, 0.5402], ["C", 0.5, 0.6667, 0.5402], ["C", 0.5, 0.1667, 0.5402], ["C", 0.6667, 0.5, 0.5402], ["C", 0.8333, 0.8333, 0.5402], ["C", 0.6667, 1.0, 0.5402], ["C", 0.8333, 0.3333, 0.5402], ["C", 0.0, 0.6667, 0.5402], ["C", 0.0, 0.1667, 0.5402], ["Si", 0.1667, 0.5, 0.498], ["Si", 0.3333, 0.8333, 0.498], ["Si", 0.1667, 1.0, 0.498], ["Si", 0.3333, 0.3333, 0.498], ["Si", 0.5, 0.6667, 0.498], ["Si", 0.5, 0.1667, 0.498], ["Si", 0.6667, 0.5, 0.498], ["Si", 0.8333, 0.8333, 0.498], ["Si", 0.6667, 1.0, 0.498], ["Si", 0.8333, 0.3333, 0.498], ["Si", 0.0, 0.6667, 0.498], ["Si", 0.0, 0.1667, 0.498], ["C", 0.1667, 0.6667, 0.484], ["C", 0.3333, 0.0, 0.484], ["C", 0.1667, 0.1667, 0.484], ["C", 0.3333, 0.5, 0.484], ["C", 0.5, 0.8333, 0.484], ["C", 0.5, 0.3333, 0.484], ["C", 0.6667, 0.6667, 0.484], ["C", 0.8333, 0.0, 0.484], ["C", 0.6667, 0.1667, 0.484], ["C", 0.8333, 0.5, 0.484], ["C", 0.0, 0.8333, 0.484], ["C", 0.0, 0.3333, 0.484], ["Si", 0.1667, 0.6667, 0.4419], ["Si", 0.3333, 0.0, 0.4419], ["Si", 0.1667, 0.1667, 0.4419], ["Si", 0.3333, 0.5, 0.4419], ["Si", 0.5, 0.8333, 0.4419], ["Si", 0.5, 0.3333, 0.4419], ["Si", 0.6667, 0.6667, 0.4419], ["Si", 0.8333, 0.0, 0.4419], ["Si", 0.6667, 0.1667, 0.4419], ["Si", 0.8333, 0.5, 0.4419], ["Si", 0.0, 0.8333, 0.4419], ["Si", 0.0, 0.3333, 0.4419], ["C", 1.0, 0.5, 0.4281], ["C", 0.1667, 0.8333, 0.4281], ["C", 0.0, 0.0, 0.4281], ["C", 0.1667, 0.3333, 0.4281], ["C", 0.3333, 0.6667, 0.4281], ["C", 0.3333, 0.1667, 0.4281], ["C", 0.5, 0.5, 0.4281], ["C", 0.6667, 0.8333, 0.4281], ["C", 0.5, 1.0, 0.4281], ["C", 0.6667, 0.3333, 0.4281], ["C", 0.8333, 0.6667, 0.4281], ["C", 0.8333, 0.1667, 0.4281], ["Si", 1.0, 0.5, 0.3859], ["Si", 0.1667, 0.8333, 0.3859], ["Si", 0.0, 0.0, 0.3859], ["Si", 0.1667, 0.3333, 0.3859], ["Si", 0.3333, 0.6667, 0.3859], ["Si", 0.3333, 0.1667, 0.3859], ["Si", 0.5, 0.5, 0.3859], ["Si", 0.6667, 0.8333, 0.3859], ["Si", 0.5, 1.0, 0.3859], ["Si", 0.6667, 0.3333, 0.3859], ["Si", 0.8333, 0.6667, 0.3859], ["Si", 0.8333, 0.1667, 0.3859], ["C", 0.1667, 0.6667, 0.3719], ["C", 0.3333, 0.0, 0.3719], ["C", 0.1667, 0.1667, 0.3719], ["C", 0.3333, 0.5, 0.3719], ["C", 0.5, 0.8333, 0.3719], ["C", 0.5, 0.3333, 0.3719], ["C", 0.6667, 0.6667, 0.3719], ["C", 0.8333, 0.0, 0.3719], ["C", 0.6667, 0.1667, 0.3719], ["C", 0.8333, 0.5, 0.3719], ["C", 0.0, 0.8333, 0.3719], ["C", 0.0, 0.3333, 0.3719], ["H", 0.1667, 0.6667, 0.348], ["H", 0.3333, 0.0, 0.348], ["H", 0.1667, 0.1667, 0.348], ["H", 0.3333, 0.5, 0.348], ["H", 0.5, 0.8333, 0.348], ["H", 0.5, 0.3333, 0.348], ["H", 0.6667, 0.6667, 0.348], ["H", 0.8333, 0.0, 0.348], ["H", 0.6667, 0.1667, 0.348], ["H", 0.8333, 0.5, 0.348], ["H", 0.0, 0.8333, 0.348], ["H", 0.0, 0.3333, 0.348], ["Si", 0.9985, 0.5039, 0.0005], ["Si", 0.1674, 0.8359, 0.0004], ["Si", 0.9978, 0.0041, 0.9997], ["Si", 0.1718, 0.3438, 0.9982], ["Si", 0.3328, 0.6729, 0.0009], ["Si", 0.3321, 0.1673, 0.9997], ["Si", 0.498, 0.5049, 0.9991], ["Si", 0.6677, 0.8375, 0.0004], ["Si", 0.4975, 0.0009, 0.9996], ["Si", 0.6698, 0.3405, 0.9991], ["Si", 0.8337, 0.6691, 0.0006], ["Si", 0.8332, 0.1661, 0.999], ["C", 0.165, 0.6687, 0.0147], ["C", 0.3332, 0.0025, 0.0145], ["C", 0.1665, 0.172, 0.0126], ["C", 0.3343, 0.5062, 0.0141], ["C", 0.5013, 0.8371, 0.0143], ["C", 0.5002, 0.3369, 0.0125], ["C", 0.6662, 0.669, 0.0132], ["C", 0.833, 0.0026, 0.0151], ["C", 0.6664, 0.1697, 0.0119], ["C", 0.8331, 0.503, 0.0153], ["C", 0.0009, 0.8377, 0.0131], ["C", 0.0003, 0.3356, 0.0122], ["Si", 0.1662, 0.6668, 0.0564], ["Si", 0.3334, 0.0004, 0.0562], ["Si", 0.1665, 0.1678, 0.0555], ["Si", 0.3334, 0.501, 0.056], ["Si", 0.5004, 0.834, 0.0562], ["Si", 0.5002, 0.334, 0.0555], ["Si", 0.6663, 0.6668, 0.0558], ["Si", 0.8333, 0.0005, 0.0564], ["Si", 0.6666, 0.1671, 0.0553], ["Si", 0.8332, 0.5003, 0.0566], ["Si", 0.0003, 0.8342, 0.0558], ["Si", 0.0002, 0.3334, 0.0554], ["C", 0.1667, 0.5, 0.07], ["C", 0.3333, 0.8333, 0.07], ["C", 0.1667, 1.0, 0.07], ["C", 0.3333, 0.3333, 0.07], ["C", 0.5, 0.6667, 0.07], ["C", 0.5, 0.1667, 0.07], ["C", 0.6667, 0.5, 0.07], ["C", 0.8333, 0.8333, 0.07], ["C", 0.6667, 1.0, 0.07], ["C", 0.8333, 0.3333, 0.07], ["C", 0.0, 0.6667, 0.07], ["C", 0.0, 0.1667, 0.07], ["Si", 0.1667, 0.5, 0.1121], ["Si", 0.3333, 0.8333, 0.1121], ["Si", 0.1667, 1.0, 0.1121], ["Si", 0.3333, 0.3333, 0.1121], ["Si", 0.5, 0.6667, 0.1121], ["Si", 0.5, 0.1667, 0.1121], ["Si", 0.6667, 0.5, 0.1121], ["Si", 0.8333, 0.8333, 0.1121], ["Si", 0.6667, 1.0, 0.1121], ["Si", 0.8333, 0.3333, 0.1121], ["Si", 0.0, 0.6667, 0.1121], ["Si", 0.0, 0.1667, 0.1121], ["C", 0.1667, 0.6667, 0.1262], ["C", 0.3333, 0.0, 0.1262], ["C", 0.1667, 0.1667, 0.1262], ["C", 0.3333, 0.5, 0.1262], ["C", 0.5, 0.8333, 0.1262], ["C", 0.5, 0.3333, 0.1262], ["C", 0.6667, 0.6667, 0.1262], ["C", 0.8333, 0.0, 0.1262], ["C", 0.6667, 0.1667, 0.1262], ["C", 0.8333, 0.5, 0.1262], ["C", 0.0, 0.8333, 0.1262], ["C", 0.0, 0.3333, 0.1262], ["Si", 0.1667, 0.6667, 0.1682], ["Si", 0.3333, 0.0, 0.1682], ["Si", 0.1667, 0.1667, 0.1682], ["Si", 0.3333, 0.5, 0.1682], ["Si", 0.5, 0.8333, 0.1682], ["Si", 0.5, 0.3333, 0.1682], ["Si", 0.6667, 0.6667, 0.1682], ["Si", 0.8333, 0.0, 0.1682], ["Si", 0.6667, 0.1667, 0.1682], ["Si", 0.8333, 0.5, 0.1682], ["Si", 0.0, 0.8333, 0.1682], ["Si", 0.0, 0.3333, 0.1682], ["C", 1.0, 0.5, 0.1821], ["C", 0.1667, 0.8333, 0.1821], ["C", 0.0, 0.0, 0.1821], ["C", 0.1667, 0.3333, 0.1821], ["C", 0.3333, 0.6667, 0.1821], ["C", 0.3333, 0.1667, 0.1821], ["C", 0.5, 0.5, 0.1821], ["C", 0.6667, 0.8333, 0.1821], ["C", 0.5, 1.0, 0.1821], ["C", 0.6667, 0.3333, 0.1821], ["C", 0.8333, 0.6667, 0.1821], ["C", 0.8333, 0.1667, 0.1821], ["Si", 1.0, 0.5, 0.2242], ["Si", 0.1667, 0.8333, 0.2242], ["Si", 0.0, 0.0, 0.2242], ["Si", 0.1667, 0.3333, 0.2242], ["Si", 0.3333, 0.6667, 0.2242], ["Si", 0.3333, 0.1667, 0.2242], ["Si", 0.5, 0.5, 0.2242], ["Si", 0.6667, 0.8333, 0.2242], ["Si", 0.5, 1.0, 0.2242], ["Si", 0.6667, 0.3333, 0.2242], ["Si", 0.8333, 0.6667, 0.2242], ["Si", 0.8333, 0.1667, 0.2242], ["C", 0.1667, 0.6667, 0.2383], ["C", 0.3333, 0.0, 0.2383], ["C", 0.1667, 0.1667, 0.2383], ["C", 0.3333, 0.5, 0.2383], ["C", 0.5, 0.8333, 0.2383], ["C", 0.5, 0.3333, 0.2383], ["C", 0.6667, 0.6667, 0.2383], ["C", 0.8333, 0.0, 0.2383], ["C", 0.6667, 0.1667, 0.2383], ["C", 0.8333, 0.5, 0.2383], ["C", 0.0, 0.8333, 0.2383], ["C", 0.0, 0.3333, 0.2383], ["H", 0.1667, 0.6667, 0.2621], ["H", 0.3333, 0.0, 0.2621], ["H", 0.1667, 0.1667, 0.2621], ["H", 0.3333, 0.5, 0.2621], ["H", 0.5, 0.8333, 0.2621], ["H", 0.5, 0.3333, 0.2621], ["H", 0.6667, 0.6667, 0.2621], ["H", 0.8333, 0.0, 0.2621], ["H", 0.6667, 0.1667, 0.2621], ["H", 0.8333, 0.5, 0.2621], ["H", 0.0, 0.8333, 0.2621], ["H", 0.0, 0.3333, 0.2621], ["O", 0.8372, 0.6453, 0.7919], ["Si", 0.449, 0.2475, 0.793], ["Si", 0.3261, 0.8444, 0.8779], ["Si", 0.3198, 0.1687, 0.9281], ["La", 0.7105, 0.8332, 0.6963], ["La", 0.8391, 0.8929, 0.7969], ["O", 0.9746, 0.0012, 0.9633], ["La", 0.0983, 0.6659, 0.8051], ["O", 0.186, 0.8352, 0.9639], ["O", 0.2942, 0.5132, 0.6881], ["O", 0.7392, 0.9038, 0.844], ["Si", 0.1591, 0.8167, 0.6817], ["O", 0.6504, 0.5316, 0.8852], ["O", 0.6612, 0.2141, 0.8732], ["O", 0.442, 0.5374, 0.8572], ["O", 0.8649, 0.1729, 0.6466], ["O", 0.1739, 0.8799, 0.7525], ["O", 0.5982, 0.6626, 0.7886], ["O", 0.1554, 0.0841, 0.7257], ["O", 0.1971, 0.376, 0.9621], ["Si", 0.6226, 0.1006, 0.7226], ["O", 0.4835, 0.5108, 0.9627], ["O", 0.0545, 0.2388, 0.8002], ["O", 0.8335, 0.4873, 0.6959], ["O", 0.5627, 0.4068, 0.7756], ["O", 0.1809, 0.345, 0.7408], ["O", 0.5668, 0.5623, 0.7006], ["O", 0.3624, 0.5724, 0.9155], ["O", 0.0329, 0.8192, 0.7012], ["O", 0.371, 0.1603, 0.6472], ["La", 0.2059, 0.4925, 0.8719], ["O", 0.323, 0.8346, 0.9143], ["O", 0.8556, 0.4917, 0.8591], ["La", 0.0065, 0.4336, 0.7315], ["O", 0.8356, 0.6538, 0.9642], ["O", 0.9599, 0.3367, 0.8843], ["La", 0.6214, 0.7631, 0.886], ["O", 0.8303, 0.6389, 0.6469], ["O", 0.4471, 0.281, 0.8645], ["O", 0.006, 0.0298, 0.6471], ["O", 0.3152, 0.2739, 0.8046], ["O", 0.557, 0.1648, 0.6941], ["O", 0.1813, 0.7285, 0.8616], ["Si", 0.3306, 0.6785, 0.6813], ["Si", 0.0619, 0.9124, 0.7326], ["Si", 0.1521, 0.1922, 0.8212], ["O", 0.8384, 0.2585, 0.832], ["O", 0.3325, 0.6857, 0.6452], ["Si", 0.4185, 0.4706, 0.6819], ["O", 0.1568, 0.2493, 0.8543], ["O", 0.6846, 0.8541, 0.9638], ["O", 0.4729, 0.9773, 0.9632], ["O", 0.5278, 0.1911, 0.8139], ["O", 0.2098, 0.5467, 0.8196], ["O", 0.1832, 0.6826, 0.6918], ["Si", 0.4947, 0.1754, 0.8805], ["O", 0.9821, 0.5099, 0.9641], ["O", 0.0406, 0.2046, 0.6941], ["Si", 0.8422, 0.5148, 0.9505], ["O", 0.4762, 0.785, 0.6972], ["O", 0.1528, 0.3182, 0.6441], ["Si", 0.8286, 0.9954, 0.9491], ["O", 0.4671, 0.4775, 0.6474], ["Si", 0.343, 0.4554, 0.9401], ["Si", 0.8343, 0.3284, 0.8645], ["Si", 0.0126, 0.1796, 0.6588], ["La", 0.3201, 0.5226, 0.7807], ["Si", 0.9015, 0.2454, 0.7994], ["O", 0.1807, 0.6048, 0.7599], ["O", 0.8599, 0.5358, 0.9153], ["Si", 0.3475, 0.9689, 0.763], ["O", 0.4977, 0.0039, 0.6459], ["O", 0.3272, 0.3209, 0.92], ["La", 0.0139, 0.0124, 0.8795], ["O", 0.6209, 0.4837, 0.8285], ["O", 0.3396, 0.3077, 0.6978], ["O", 0.8308, 0.1408, 0.9625], ["O", 0.3301, 0.6949, 0.9646], ["O", 0.9753, 0.4953, 0.6456], ["O", 0.4763, 0.985, 0.7409], ["O", 0.6967, 0.3688, 0.9627], ["Si", 0.1808, 0.2384, 0.7158], ["O", 0.469, 0.1776, 0.9155], ["O", 0.9363, 0.3868, 0.7807], ["Si", 0.3278, 0.8349, 0.9498], ["Si", 0.6652, 0.5588, 0.7963], ["O", 0.0718, 0.017, 0.8218], ["Si", 0.8272, 0.5892, 0.8839], ["Si", 0.4353, 0.0786, 0.6683], ["O", 0.3845, 0.1403, 0.7642], ["Si", 0.8338, 0.4958, 0.6604], ["O", 0.777, 0.0834, 0.7892], ["O", 0.7231, 0.0413, 0.7115], ["O", 0.8186, 0.9729, 0.9138], ["O", 0.3055, 0.9651, 0.6891], ["O", 0.8938, 0.7572, 0.8774], ["O", 0.3262, 0.1575, 0.9638], ["La", 0.6077, 0.3813, 0.7226], ["O", 0.7164, 0.2566, 0.7389], ["O", 0.6882, 0.3559, 0.6459], ["O", 0.1421, 0.8188, 0.6461], ["O", 0.4592, 0.8224, 0.8662], ["La", 0.5784, 0.0095, 0.8261], ["O", 0.9069, 0.8734, 0.7452], ["O", 0.3515, 0.8916, 0.7936], ["Si", 0.5286, 0.4526, 0.8587], ["O", 0.6793, 0.8337, 0.6467], ["O", 0.1842, 0.0421, 0.9113], ["O", 0.389, 0.0141, 0.8667]]}, "structure_after_r2scan": {"lattice_angstrom": [[9.228, 5.328, 0.0], [-9.228, 5.328, 0.0], [0.0, 0.0, 44.916]], "sites_fractional": [["Si", 0.9979, 0.498, 0.609], ["Si", 0.1619, 0.8288, 0.6099], ["Si", 0.0005, 0.0018, 0.6103], ["Si", 0.1677, 0.3333, 0.6081], ["Si", 0.3333, 0.6691, 0.6096], ["Si", 0.3399, 0.1638, 0.611], ["Si", 0.4945, 0.496, 0.6114], ["Si", 0.6688, 0.8321, 0.6115], ["Si", 0.4998, 0.9971, 0.6098], ["Si", 0.6693, 0.3353, 0.6095], ["Si", 0.8305, 0.6617, 0.6105], ["Si", 0.8363, 0.166, 0.6101], ["C", 0.165, 0.6651, 0.596], ["C", 0.3315, 0.9954, 0.5963], ["C", 0.1718, 0.1656, 0.5966], ["C", 0.3331, 0.5012, 0.5963], ["C", 0.5022, 0.8332, 0.5963], ["C", 0.5006, 0.3329, 0.5968], ["C", 0.6638, 0.6621, 0.5975], ["C", 0.8341, 0.9995, 0.596], ["C", 0.668, 0.1662, 0.5972], ["C", 0.8335, 0.4996, 0.5947], ["C", 0.9966, 0.8325, 0.5972], ["C", 0.0002, 0.333, 0.5954], ["Si", 0.1662, 0.6663, 0.554], ["Si", 0.3326, 0.9989, 0.5542], ["Si", 0.168, 0.166, 0.5543], ["Si", 0.3336, 0.5005, 0.5541], ["Si", 0.5007, 0.8335, 0.5543], ["Si", 0.5001, 0.3336, 0.5544], ["Si", 0.6659, 0.6654, 0.5548], ["Si", 0.8332, 0.9997, 0.5542], ["Si", 0.6673, 0.1665, 0.5544], ["Si", 0.8332, 0.5, 0.5535], ["Si", 0.9988, 0.8332, 0.5545], ["Si", 0.9996, 0.3333, 0.5537], ["C", 0.1667, 0.5, 0.5402], ["C", 0.3333, 0.8333, 0.5402], ["C", 0.1667, 1.0, 0.5402], ["C", 0.3333, 0.3333, 0.5402], ["C", 0.5, 0.6667, 0.5402], ["C", 0.5, 0.1667, 0.5402], ["C", 0.6667, 0.5, 0.5402], ["C", 0.8333, 0.8333, 0.5402], ["C", 0.6667, 1.0, 0.5402], ["C", 0.8333, 0.3333, 0.5402], ["C", 0.0, 0.6667, 0.5402], ["C", 0.0, 0.1667, 0.5402], ["Si", 0.1667, 0.5, 0.498], ["Si", 0.3333, 0.8333, 0.498], ["Si", 0.1667, 1.0, 0.498], ["Si", 0.3333, 0.3333, 0.498], ["Si", 0.5, 0.6667, 0.498], ["Si", 0.5, 0.1667, 0.498], ["Si", 0.6667, 0.5, 0.498], ["Si", 0.8333, 0.8333, 0.498], ["Si", 0.6667, 1.0, 0.498], ["Si", 0.8333, 0.3333, 0.498], ["Si", 0.0, 0.6667, 0.498], ["Si", 0.0, 0.1667, 0.498], ["C", 0.1667, 0.6667, 0.484], ["C", 0.3333, 0.0, 0.484], ["C", 0.1667, 0.1667, 0.484], ["C", 0.3333, 0.5, 0.484], ["C", 0.5, 0.8333, 0.484], ["C", 0.5, 0.3333, 0.484], ["C", 0.6667, 0.6667, 0.484], ["C", 0.8333, 0.0, 0.484], ["C", 0.6667, 0.1667, 0.484], ["C", 0.8333, 0.5, 0.484], ["C", 0.0, 0.8333, 0.484], ["C", 0.0, 0.3333, 0.484], ["Si", 0.1667, 0.6667, 0.4419], ["Si", 0.3333, 0.0, 0.4419], ["Si", 0.1667, 0.1667, 0.4419], ["Si", 0.3333, 0.5, 0.4419], ["Si", 0.5, 0.8333, 0.4419], ["Si", 0.5, 0.3333, 0.4419], ["Si", 0.6667, 0.6667, 0.4419], ["Si", 0.8333, 0.0, 0.4419], ["Si", 0.6667, 0.1667, 0.4419], ["Si", 0.8333, 0.5, 0.4419], ["Si", 0.0, 0.8333, 0.4419], ["Si", 0.0, 0.3333, 0.4419], ["C", 1.0, 0.5, 0.4281], ["C", 0.1667, 0.8333, 0.4281], ["C", 0.0, 0.0, 0.4281], ["C", 0.1667, 0.3333, 0.4281], ["C", 0.3333, 0.6667, 0.4281], ["C", 0.3333, 0.1667, 0.4281], ["C", 0.5, 0.5, 0.4281], ["C", 0.6667, 0.8333, 0.4281], ["C", 0.5, 1.0, 0.4281], ["C", 0.6667, 0.3333, 0.4281], ["C", 0.8333, 0.6667, 0.4281], ["C", 0.8333, 0.1667, 0.4281], ["Si", 1.0, 0.5, 0.3859], ["Si", 0.1667, 0.8333, 0.3859], ["Si", 0.0, 0.0, 0.3859], ["Si", 0.1667, 0.3333, 0.3859], ["Si", 0.3333, 0.6667, 0.3859], ["Si", 0.3333, 0.1667, 0.3859], ["Si", 0.5, 0.5, 0.3859], ["Si", 0.6667, 0.8333, 0.3859], ["Si", 0.5, 1.0, 0.3859], ["Si", 0.6667, 0.3333, 0.3859], ["Si", 0.8333, 0.6667, 0.3859], ["Si", 0.8333, 0.1667, 0.3859], ["C", 0.1667, 0.6667, 0.3719], ["C", 0.3333, 0.0, 0.3719], ["C", 0.1667, 0.1667, 0.3719], ["C", 0.3333, 0.5, 0.3719], ["C", 0.5, 0.8333, 0.3719], ["C", 0.5, 0.3333, 0.3719], ["C", 0.6667, 0.6667, 0.3719], ["C", 0.8333, 0.0, 0.3719], ["C", 0.6667, 0.1667, 0.3719], ["C", 0.8333, 0.5, 0.3719], ["C", 0.0, 0.8333, 0.3719], ["C", 0.0, 0.3333, 0.3719], ["H", 0.1667, 0.6667, 0.348], ["H", 0.3333, 0.0, 0.348], ["H", 0.1667, 0.1667, 0.348], ["H", 0.3333, 0.5, 0.348], ["H", 0.5, 0.8333, 0.348], ["H", 0.5, 0.3333, 0.348], ["H", 0.6667, 0.6667, 0.348], ["H", 0.8333, 0.0, 0.348], ["H", 0.6667, 0.1667, 0.348], ["H", 0.8333, 0.5, 0.348], ["H", 0.0, 0.8333, 0.348], ["H", 0.0, 0.3333, 0.348], ["Si", 0.9987, 0.5017, 0.0007], ["Si", 0.1674, 0.8339, 0.0005], ["Si", 0.9974, 0.0015, 0.9999], ["Si", 0.1717, 0.3408, 0.9984], ["Si", 0.3326, 0.6704, 0.0012], ["Si", 0.3321, 0.1652, 1.0], ["Si", 0.498, 0.5025, 0.9995], ["Si", 0.667, 0.835, 0.0008], ["Si", 0.4969, 0.9982, 0.9997], ["Si", 0.6693, 0.3379, 0.9994], ["Si", 0.8334, 0.6667, 0.0006], ["Si", 0.8327, 0.1637, 0.9989], ["C", 0.1648, 0.6666, 0.0148], ["C", 0.3331, 0.0009, 0.0146], ["C", 0.1663, 0.1695, 0.0127], ["C", 0.334, 0.504, 0.0143], ["C", 0.501, 0.835, 0.0145], ["C", 0.4999, 0.3347, 0.0127], ["C", 0.6663, 0.6671, 0.0134], ["C", 0.8328, 0.0008, 0.0152], ["C", 0.666, 0.1673, 0.0119], ["C", 0.8331, 0.501, 0.0154], ["C", 0.0007, 0.8355, 0.0131], ["C", 0.0002, 0.3334, 0.0121], ["Si", 0.166, 0.6664, 0.0563], ["Si", 0.3333, 0.0001, 0.0561], ["Si", 0.1663, 0.1673, 0.0554], ["Si", 0.3333, 0.5007, 0.0561], ["Si", 0.5004, 0.8337, 0.0562], ["Si", 0.5002, 0.3337, 0.0555], ["Si", 0.6663, 0.6664, 0.0558], ["Si", 0.8332, 0.0003, 0.0564], ["Si", 0.6664, 0.1666, 0.0552], ["Si", 0.8332, 0.5001, 0.0565], ["Si", 0.0003, 0.8338, 0.0557], ["Si", 0.0001, 0.333, 0.0553], ["C", 0.1667, 0.5, 0.07], ["C", 0.3333, 0.8333, 0.07], ["C", 0.1667, 1.0, 0.07], ["C", 0.3333, 0.3333, 0.07], ["C", 0.5, 0.6667, 0.07], ["C", 0.5, 0.1667, 0.07], ["C", 0.6667, 0.5, 0.07], ["C", 0.8333, 0.8333, 0.07], ["C", 0.6667, 1.0, 0.07], ["C", 0.8333, 0.3333, 0.07], ["C", 0.0, 0.6667, 0.07], ["C", 0.0, 0.1667, 0.07], ["Si", 0.1667, 0.5, 0.1121], ["Si", 0.3333, 0.8333, 0.1121], ["Si", 0.1667, 1.0, 0.1121], ["Si", 0.3333, 0.3333, 0.1121], ["Si", 0.5, 0.6667, 0.1121], ["Si", 0.5, 0.1667, 0.1121], ["Si", 0.6667, 0.5, 0.1121], ["Si", 0.8333, 0.8333, 0.1121], ["Si", 0.6667, 1.0, 0.1121], ["Si", 0.8333, 0.3333, 0.1121], ["Si", 0.0, 0.6667, 0.1121], ["Si", 0.0, 0.1667, 0.1121], ["C", 0.1667, 0.6667, 0.1262], ["C", 0.3333, 0.0, 0.1262], ["C", 0.1667, 0.1667, 0.1262], ["C", 0.3333, 0.5, 0.1262], ["C", 0.5, 0.8333, 0.1262], ["C", 0.5, 0.3333, 0.1262], ["C", 0.6667, 0.6667, 0.1262], ["C", 0.8333, 0.0, 0.1262], ["C", 0.6667, 0.1667, 0.1262], ["C", 0.8333, 0.5, 0.1262], ["C", 0.0, 0.8333, 0.1262], ["C", 0.0, 0.3333, 0.1262], ["Si", 0.1667, 0.6667, 0.1682], ["Si", 0.3333, 0.0, 0.1682], ["Si", 0.1667, 0.1667, 0.1682], ["Si", 0.3333, 0.5, 0.1682], ["Si", 0.5, 0.8333, 0.1682], ["Si", 0.5, 0.3333, 0.1682], ["Si", 0.6667, 0.6667, 0.1682], ["Si", 0.8333, 0.0, 0.1682], ["Si", 0.6667, 0.1667, 0.1682], ["Si", 0.8333, 0.5, 0.1682], ["Si", 0.0, 0.8333, 0.1682], ["Si", 0.0, 0.3333, 0.1682], ["C", 1.0, 0.5, 0.1821], ["C", 0.1667, 0.8333, 0.1821], ["C", 0.0, 0.0, 0.1821], ["C", 0.1667, 0.3333, 0.1821], ["C", 0.3333, 0.6667, 0.1821], ["C", 0.3333, 0.1667, 0.1821], ["C", 0.5, 0.5, 0.1821], ["C", 0.6667, 0.8333, 0.1821], ["C", 0.5, 1.0, 0.1821], ["C", 0.6667, 0.3333, 0.1821], ["C", 0.8333, 0.6667, 0.1821], ["C", 0.8333, 0.1667, 0.1821], ["Si", 1.0, 0.5, 0.2242], ["Si", 0.1667, 0.8333, 0.2242], ["Si", 0.0, 0.0, 0.2242], ["Si", 0.1667, 0.3333, 0.2242], ["Si", 0.3333, 0.6667, 0.2242], ["Si", 0.3333, 0.1667, 0.2242], ["Si", 0.5, 0.5, 0.2242], ["Si", 0.6667, 0.8333, 0.2242], ["Si", 0.5, 1.0, 0.2242], ["Si", 0.6667, 0.3333, 0.2242], ["Si", 0.8333, 0.6667, 0.2242], ["Si", 0.8333, 0.1667, 0.2242], ["C", 0.1667, 0.6667, 0.2383], ["C", 0.3333, 0.0, 0.2383], ["C", 0.1667, 0.1667, 0.2383], ["C", 0.3333, 0.5, 0.2383], ["C", 0.5, 0.8333, 0.2383], ["C", 0.5, 0.3333, 0.2383], ["C", 0.6667, 0.6667, 0.2383], ["C", 0.8333, 0.0, 0.2383], ["C", 0.6667, 0.1667, 0.2383], ["C", 0.8333, 0.5, 0.2383], ["C", 0.0, 0.8333, 0.2383], ["C", 0.0, 0.3333, 0.2383], ["H", 0.1667, 0.6667, 0.2621], ["H", 0.3333, 0.0, 0.2621], ["H", 0.1667, 0.1667, 0.2621], ["H", 0.3333, 0.5, 0.2621], ["H", 0.5, 0.8333, 0.2621], ["H", 0.5, 0.3333, 0.2621], ["H", 0.6667, 0.6667, 0.2621], ["H", 0.8333, 0.0, 0.2621], ["H", 0.6667, 0.1667, 0.2621], ["H", 0.8333, 0.5, 0.2621], ["H", 0.0, 0.8333, 0.2621], ["H", 0.0, 0.3333, 0.2621], ["O", 0.8327, 0.6288, 0.7921], ["Si", 0.4436, 0.2323, 0.7934], ["Si", 0.3197, 0.8299, 0.8784], ["Si", 0.3213, 0.1632, 0.9285], ["La", 0.7091, 0.8338, 0.6962], ["La", 0.8359, 0.8789, 0.7977], ["O", 0.9725, 0.9969, 0.9636], ["La", 0.0925, 0.6503, 0.8056], ["O", 0.1857, 0.8313, 0.9641], ["O", 0.2943, 0.5116, 0.6889], ["O", 0.7314, 0.8867, 0.8441], ["Si", 0.1573, 0.813, 0.6814], ["O", 0.6428, 0.5139, 0.8861], ["O", 0.6548, 0.1956, 0.8735], ["O", 0.4352, 0.5207, 0.8576], ["O", 0.8656, 0.1729, 0.6469], ["O", 0.1687, 0.8678, 0.7517], ["O", 0.5947, 0.6491, 0.789], ["O", 0.1525, 0.0747, 0.725], ["O", 0.1984, 0.3701, 0.9623], ["Si", 0.6173, 0.0954, 0.7229], ["O", 0.4844, 0.5071, 0.9632], ["O", 0.0461, 0.2152, 0.8012], ["O", 0.8344, 0.4826, 0.696], ["O", 0.5551, 0.3929, 0.7763], ["O", 0.1812, 0.333, 0.7417], ["O", 0.5651, 0.5602, 0.7013], ["O", 0.361, 0.5651, 0.9159], ["O", 0.0283, 0.8121, 0.7005], ["O", 0.3698, 0.1591, 0.6475], ["La", 0.1983, 0.4749, 0.8731], ["O", 0.3202, 0.8254, 0.9147], ["O", 0.847, 0.473, 0.8595], ["La", 0.005, 0.4197, 0.7318], ["O", 0.8352, 0.6498, 0.9642], ["O", 0.9518, 0.3192, 0.885], ["La", 0.6152, 0.7484, 0.886], ["O", 0.8304, 0.6361, 0.6471], ["O", 0.4423, 0.2654, 0.8645], ["O", 0.0068, 0.0298, 0.6473], ["O", 0.31, 0.2575, 0.8059], ["O", 0.5525, 0.1608, 0.6947], ["O", 0.1733, 0.7119, 0.863], ["Si", 0.329, 0.6757, 0.6812], ["Si", 0.0581, 0.9029, 0.7321], ["Si", 0.1468, 0.1727, 0.8222], ["O", 0.8325, 0.2404, 0.8323], ["O", 0.3301, 0.6806, 0.6453], ["Si", 0.4179, 0.4684, 0.6823], ["O", 0.1503, 0.2305, 0.8552], ["O", 0.6834, 0.8502, 0.9643], ["O", 0.4715, 0.9722, 0.9634], ["O", 0.5247, 0.1774, 0.814], ["O", 0.1977, 0.5259, 0.8209], ["O", 0.1822, 0.6799, 0.6918], ["Si", 0.4892, 0.16, 0.8807], ["O", 0.9816, 0.5067, 0.9643], ["O", 0.0406, 0.2023, 0.6944], ["Si", 0.8412, 0.5102, 0.9507], ["O", 0.4752, 0.7854, 0.6967], ["O", 0.1526, 0.3182, 0.6444], ["Si", 0.8264, 0.9901, 0.9493], ["O", 0.4666, 0.4768, 0.6477], ["Si", 0.3447, 0.4496, 0.9406], ["Si", 0.8274, 0.3101, 0.8647], ["Si", 0.013, 0.1791, 0.6589], ["La", 0.3134, 0.5026, 0.7829], ["Si", 0.8951, 0.2256, 0.7998], ["O", 0.1751, 0.5876, 0.761], ["O", 0.858, 0.5269, 0.9155], ["Si", 0.3413, 0.9559, 0.7628], ["O", 0.4955, 0.002, 0.6462], ["O", 0.3341, 0.3177, 0.9204], ["La", 0.0095, 0.9954, 0.8806], ["O", 0.6185, 0.4725, 0.8293], ["O", 0.3389, 0.3044, 0.6977], ["O", 0.8292, 0.1362, 0.9625], ["O", 0.3294, 0.6901, 0.9649], ["O", 0.9756, 0.4933, 0.6456], ["O", 0.4725, 0.9755, 0.7409], ["O", 0.6961, 0.365, 0.9631], ["Si", 0.1806, 0.2304, 0.7158], ["O", 0.467, 0.1653, 0.9159], ["O", 0.9322, 0.3658, 0.7806], ["Si", 0.3265, 0.8295, 0.9501], ["Si", 0.6605, 0.5443, 0.7968], ["O", 0.0684, 0.9976, 0.823], ["Si", 0.8196, 0.5725, 0.8839], ["Si", 0.4321, 0.0761, 0.6685], ["O", 0.3757, 0.1257, 0.7648], ["Si", 0.8343, 0.493, 0.6605], ["O", 0.7695, 0.0643, 0.7896], ["O", 0.7227, 0.0409, 0.712], ["O", 0.8157, 0.9628, 0.9141], ["O", 0.3021, 0.9618, 0.6892], ["O", 0.8847, 0.74, 0.8769], ["O", 0.3271, 0.1545, 0.9642], ["La", 0.61, 0.3812, 0.723], ["O", 0.7087, 0.2503, 0.7397], ["O", 0.6882, 0.3537, 0.6461], ["O", 0.1423, 0.8168, 0.6459], ["O", 0.4522, 0.8079, 0.8664], ["La", 0.5716, 0.9939, 0.8263], ["O", 0.9039, 0.8638, 0.7452], ["O", 0.3432, 0.8767, 0.7934], ["Si", 0.5231, 0.4372, 0.8592], ["O", 0.6797, 0.8324, 0.6468], ["O", 0.1831, 0.0371, 0.9123], ["O", 0.3808, 0.999, 0.8672]]}, "definitions": "The barrier for holes is the channel's valence edge less the insulator's, and that for electrons is the insulator's conduction edge less the channel's. By our own rule, the glass's valence edge passes over one filled level for every 20 anions, which in oxides usually puts it 0.2 to 0.7 eV under the highest, and with nitrogen can put it further. Its conduction edge passes over up to as many empty levels that are spread over fewer than ten atoms.", "run_times": ["r²SCAN and HSE06 on the channel's crystal (8 atoms): 8 s on 16 vCPUs (Intel Xeon).", "melt, quench and vibrations of the glass with PET-MAD, 6 runs (114 atoms): 1,766 to 1,977 s each on 4 vCPUs (AMD EPYC).", "r²SCAN relaxation of the glass in the DFT code, 6 runs (114 atoms): 134 to 541 s each on 16 vCPUs (AMD EPYC, Intel Xeon).", "levels of the glass in the DFT code, once with HSE06 and twice with dielectric-dependent PBE0, 6 runs (114 atoms): 305 to 503 s each on 16 vCPUs (AMD EPYC, Intel Xeon).", "melt and quench of the insulator on the channel with PET-MAD, 10 runs (277 atoms): 1,100 to 1,581 s each on 16 vCPUs (AMD EPYC).", "r²SCAN relaxation of the stack in the DFT code, 10 runs (373 atoms): 198 to 495 s each on 16 vCPUs (AMD EPYC, Intel Xeon)."]}